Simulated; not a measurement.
{"material": "amorphous SiO₂/largely crystalline HfO₂ with an oxide layer of 75% Al and 25% W", "family": "dipole layers between amorphous silica and largely crystalline hafnia", "design": {"dopant": "W", "codopant": "Al", "share": 75}, "added_cations_1e14_per_cm2": {"Al": 5.44, "W": 1.81}, "method": "Learned potentials made this structure. NEP89 quenched the two films, and PET-MAD relaxed them, and then, with every mass set to 25 u, melted the middle of the stack at 5000 K, held it at 3200 K for 4.5 ps, cooled it to 1400 K in 9 ps and then to 100 K, and relaxed it. r²SCAN at 500 eV (PAW, Γ point, dipole correction) then relaxed it for up to 12 steps, towards 0.12 eV/Å. Atoms tagged 0 stayed where the potentials put them, and those tagged 2 moved as one body. The undoped stacks' and crystalline oxides' values were calculated beforehand in the DFT code, with the same PAW files. A threshold shift is the vacuum step of a blank, which is the same stack with a layer of HfO₂, less this stack's.", "check_against_measurements": "This method missed its check: for six elements, differences between mean shifts were 0.32 V off, where 0.25 was allowed and predicting no change gives 0.44. That supports a large change's direction, and not its size. The other quantities are unchecked. Measured with Al alone, in other stacks: +40 mV for each 10¹⁴/cm² (Suarez-Segovia et al., IEEE Electron Device Letters), and +0.12 V for 0.56 nm of its oxide (Zheng et al., IEEE Transactions on Electron Devices, 2022). No measured shift was compared for W.", "limits": "There is no silicon channel, gate metal or fixed charge, and the layer was put at the interface by hand. The potentials have no explicit long-range electrostatics. PET-MAD's energies favour large dipoles more than r²SCAN's do, so it probably exaggerates differences between layers. The slab's free faces can set its gap. The melt's height is fixed by an assumed volume for each oxide, which the added thickness mostly repeats.", "note": "This is one small glass. Its step scatters from glass to glass by 0.6 to 1.2 V, depending on the layer, so only the mean of many is a prediction. A state's shares are as the DFT code divides it among the atoms, and another division would give other shares.", "zero_of_the_shifts": "The blank only adds HfO₂ to HfO₂, which should shift nothing, yet its vacuum step lies 0.26 ± 0.05 V from that of the stack with no layer, for an unknown cause. So the zero of these shifts is unsure by about that much, and those from the blank were mostly more negative than the measured ones.", "threshold_shift_of_all_cells_V": {"mean": 0.065, "standard_error": 0.077, "cells": 125, "mean_from_the_stack_with_no_layer": 0.329}, "left_out_of_the_mean_because": "the gap was under 0.2 eV", "r2SCAN": {"vacuum_step_hafnia_less_silica_eV": -3.983, "slab_gap_eV": 0.028, "highest_filled_state_shares": {"Si": 0.05, "O": 0.95, "Hf": 0.0, "Al": 0.0, "W": 0.0}, "lowest_empty_state_shares": {"Si": 0.01, "O": 0.39, "Hf": 0.07, "Al": 0.0, "W": 0.53}, "threshold_shift_V": 2.2, "largest_force_left_eV_per_angstrom": 0.078, "dopants": {"Al": {"effective_coordination_number": 4.16, "oxygen_bond_angstrom": 1.779, "share_of_its_oxygens_on_Si": 0.18, "share_of_its_oxygens_on_Hf": 0.73}, "W": {"effective_coordination_number": 4.08, "oxygen_bond_angstrom": 1.819, "share_of_its_oxygens_on_Si": 0.25, "share_of_its_oxygens_on_Hf": 0.38}}, "Si_O_Si_bridges": 44, "oxygens_on_one_Si": 8, "O_O_bonds": 0}, "structure_from_the_learned_potentials": {"cell_angstrom": [10.5, 10.5, 29.0], "elements": "Si Si Si O O Si O Si O O O O O Si O Si O Si O O O Si O O Si O O O O O Si Si Si O Si Si O Si O O O O Si O Si O O O O O Si Si O O O Si Si O O O Si O O Si O O O O O O O O O O Hf O Hf Hf Hf O O Hf O O O O O O Hf Hf O Hf Hf O O Hf Hf O O Hf Hf Hf O O O Hf O Hf O Hf Hf O O O O O Hf O O Hf O O O O O O O O O O Hf O O O O O Hf O O Hf O O O Hf O Al O O O Al O O O Al O O W Al Al O W O O O Al O O", "tags": "01111111100001010101110111110010001100111110011111000000000100001001011121112222112112211221212212122121211122121112112211112121121122212122222111111111111111111111111", "positions_angstrom": [[6.223, 4.49, 6.505], [5.895, 4.261, 9.586], [8.359, 2.638, 10.395], [4.621, 4.323, 12.865], [8.028, 6.131, 12.973], [1.15, 5.541, 10.762], [1.023, 4.903, 9.283], [8.944, 6.733, 11.763], [10.176, 5.693, 11.503], [4.187, 0.811, 5.855], [7.568, 8.087, 5.956], [6.368, 3.982, 8.033], [7.666, 4.291, 5.757], [4.161, 8.622, 11.633], [9.73, 7.758, 7.438], [4.554, 0.993, 11.977], [4.166, 2.169, 8.049], [7.444, 0.647, 12.17], [9.373, 4.705, 7.692], [8.479, 1.857, 11.826], [3.476, 2.191, 12.214], [3.821, 7.241, 14.338], [4.89, 8.663, 6.31], [0.266, 10.286, 13.343], [9.462, 9.236, 13.451], [5.778, 5.831, 9.842], [7.972, 7.065, 10.494], [7.16, 10.348, 10.791], [3.679, 10.112, 8.148], [10.27, 10.38, 7.165], [7.487, 0.151, 9.216], [9.988, 9.17, 8.179], [6.169, 7.696, 6.765], [6.127, 0.39, 8.33], [6.453, 7.278, 9.9], [3.676, 3.768, 11.667], [9.416, 6.224, 5.408], [9.2, 7.764, 5.903], [9.71, 3.404, 10.062], [2.275, 4.61, 11.551], [3.857, 7.451, 12.75], [0.389, 6.624, 16.5], [2.17, 8.107, 9.442], [8.571, 9.499, 8.856], [10.389, 3.931, 8.704], [5.554, 8.18, 10.918], [8.226, 1.587, 9.176], [7.081, 3.611, 10.485], [3.048, 8.979, 10.545], [8.127, 10.177, 13.277], [9.216, 4.729, 6.061], [3.746, 9.859, 6.528], [6.428, 7.874, 8.389], [5.076, 3.48, 5.9], [2.205, 9.547, 5.988], [0.645, 10.102, 5.832], [0.906, 2.618, 6.162], [0.977, 9.071, 8.799], [0.717, 1.18, 5.36], [4.492, 3.726, 10.255], [3.995, 2.358, 6.429], [5.842, 6.102, 6.467], [2.51, 2.918, 6.036], [4.596, 0.791, 8.811], [4.601, 0.89, 10.377], [0.59, 2.769, 7.782], [10.373, 3.712, 5.486], [3.036, 7.38, 8.34], [10.183, 8.895, 5.137], [4.618, 9.395, 16.581], [6.025, 1.318, 12.632], [1.561, 7.064, 10.56], [9.729, 4.721, 22.041], [0.932, 3.592, 16.63], [7.603, 5.548, 14.78], [9.195, 8.388, 17.978], [0.98, 0.586, 22.334], [6.228, 8.495, 23.431], [2.724, 3.248, 23.433], [6.228, 9.968, 22.042], [4.487, 0.881, 20.18], [9.753, 2.142, 19.706], [6.228, 1.996, 21.848], [9.066, 3.121, 17.954], [1.069, 6.103, 20.068], [4.476, 1.952, 23.806], [0.978, 1.956, 23.806], [5.955, 8.992, 18.665], [6.288, 2.411, 19.799], [9.728, 3.25, 23.434], [2.73, 9.971, 22.048], [9.621, 7.319, 19.687], [6.225, 3.247, 23.433], [9.558, 8.58, 14.89], [0.978, 7.204, 23.807], [9.731, 8.499, 23.435], [4.518, 0.052, 18.348], [2.729, 1.999, 21.848], [3.101, 9.281, 19.049], [4.478, 0.585, 22.333], [4.476, 5.833, 22.327], [7.94, 10.017, 18.609], [6.231, 7.245, 21.844], [4.019, 3.308, 15.953], [7.974, 1.952, 23.805], [1.145, 10.148, 18.583], [7.796, 6.975, 16.136], [2.754, 2.577, 19.788], [7.979, 7.202, 23.8], [0.978, 5.838, 22.331], [6.267, 7.311, 19.773], [0.974, 4.399, 23.86], [1.101, 1.018, 20.207], [6.506, 4.105, 18.272], [7.288, 9.488, 16.56], [4.477, 4.393, 23.854], [1.068, 5.128, 18.053], [9.598, 5.606, 18.491], [9.734, 2.001, 21.85], [2.729, 8.497, 23.433], [2.798, 1.37, 18.018], [0.899, 3.458, 19.477], [4.434, 6.514, 20.141], [6.294, 1.071, 18.227], [7.976, 4.394, 23.856], [7.964, 0.836, 20.198], [9.731, 9.971, 22.047], [8.088, 3.372, 20.197], [4.563, 3.426, 19.914], [6.227, 4.718, 22.041], [2.614, 7.464, 19.76], [1.164, 9.253, 16.899], [4.48, 7.2, 23.8], [2.727, 7.248, 21.846], [9.739, 7.25, 21.847], [9.775, 0.519, 18.397], [7.977, 5.833, 22.329], [0.757, 8.593, 19.775], [2.725, 4.721, 22.045], [7.978, 0.583, 22.334], [4.48, 9.642, 23.858], [7.977, 9.643, 23.859], [0.98, 9.647, 23.863], [4.879, 4.721, 17.379], [7.778, 6.004, 20.035], [8.201, 4.52, 18.842], [5.611, 6.717, 17.675], [4.242, 10.001, 12.532], [7.975, 8.571, 20.087], [2.514, 2.685, 16.659], [2.97, 4.04, 18.059], [2.506, 6.71, 17.85], [2.112, 1.438, 15.372], [9.448, 7.699, 16.361], [2.753, 8.146, 15.075], [5.904, 4.769, 15.499], [6.004, 8.256, 16.541], [4.443, 4.322, 14.549], [9.714, 3.172, 16.331], [9.799, 1.626, 15.456], [0.652, 1.31, 14.317], [5.433, 7.584, 14.915], [9.563, 8.167, 12.26], [3.547, 5.765, 14.94], [1.804, 7.709, 16.436], [0.702, 2.641, 13.276], [8.893, 4.301, 15.349]]}, "structure_after_r2SCAN": {"cell_angstrom": [10.5, 10.5, 29.0], "elements": "Si Si Si O O Si O Si O O O O O Si O Si O Si O O O Si O O Si O O O O O Si Si Si O Si Si O Si O O O O Si O Si O O O O O Si Si O O O Si Si O O O Si O O Si O O O O O O O O O O Hf O Hf Hf Hf O O Hf O O O O O O Hf Hf O Hf Hf O O Hf Hf O O Hf Hf Hf O O O Hf O Hf O Hf Hf O O O O O Hf O O Hf O O O O O O O O O O Hf O O O O O Hf O O Hf O O O Hf O Al O O O Al O O O Al O O W Al Al O W O O O Al O O", "tags": "01111111100001010101110111110010001100111110011111000000000100001001011121112222112112211221212212122121211122121112112211112121121122212122222111111111111111111111111", "positions_angstrom": [[6.223, 4.49, 6.505], [5.887, 4.282, 9.576], [8.351, 2.656, 10.366], [4.505, 4.474, 12.836], [8.0, 6.499, 12.928], [1.117, 5.61, 10.732], [0.988, 4.952, 9.268], [8.974, 6.952, 11.698], [10.149, 5.844, 11.483], [4.187, 0.811, 5.855], [7.568, 8.087, 5.956], [6.368, 3.982, 8.033], [7.666, 4.291, 5.757], [4.135, 8.695, 11.576], [9.73, 7.758, 7.438], [4.499, 1.061, 11.96], [4.166, 2.169, 8.049], [7.362, 0.727, 12.123], [9.373, 4.705, 7.692], [8.452, 1.894, 11.813], [3.427, 2.268, 12.205], [3.661, 7.516, 14.265], [4.89, 8.663, 6.31], [0.121, 10.665, 13.208], [9.448, 9.476, 13.317], [5.849, 5.84, 9.9], [7.996, 7.212, 10.438], [7.118, 10.405, 10.761], [3.679, 10.112, 8.148], [10.27, 10.38, 7.165], [7.497, 0.166, 9.188], [9.988, 9.17, 8.179], [6.169, 7.696, 6.765], [6.127, 0.39, 8.33], [6.452, 7.318, 9.895], [3.618, 3.838, 11.628], [9.416, 6.224, 5.408], [9.2, 7.764, 5.903], [9.702, 3.437, 10.073], [2.205, 4.65, 11.533], [3.764, 7.522, 12.677], [0.193, 7.108, 16.436], [2.2, 8.141, 9.408], [8.571, 9.499, 8.856], [10.389, 3.931, 8.704], [5.534, 8.216, 10.908], [8.252, 1.595, 9.157], [7.039, 3.576, 10.478], [3.019, 9.071, 10.513], [8.011, 10.248, 13.237], [9.216, 4.729, 6.061], [3.746, 9.859, 6.528], [6.428, 7.874, 8.389], [5.076, 3.48, 5.9], [2.205, 9.547, 5.988], [0.645, 10.102, 5.832], [0.906, 2.618, 6.162], [0.977, 9.071, 8.799], [0.717, 1.18, 5.36], [4.46, 3.79, 10.241], [3.995, 2.358, 6.429], [5.842, 6.102, 6.467], [2.51, 2.918, 6.036], [4.596, 0.791, 8.811], [4.568, 0.946, 10.371], [0.59, 2.769, 7.782], [10.373, 3.712, 5.486], [3.096, 7.405, 8.353], [10.183, 8.895, 5.137], [4.338, 9.918, 16.427], [5.966, 1.412, 12.604], [1.603, 7.105, 10.544], [9.461, 5.379, 21.86], [0.659, 4.072, 16.497], [7.364, 6.038, 14.684], [9.03, 8.966, 17.796], [0.712, 1.244, 22.153], [5.961, 9.152, 23.25], [2.457, 3.906, 23.252], [5.961, 10.626, 21.861], [4.214, 1.514, 19.99], [9.49, 2.721, 19.525], [5.96, 2.654, 21.668], [8.798, 3.66, 17.8], [0.812, 6.694, 19.905], [4.209, 2.609, 23.625], [0.711, 2.614, 23.626], [5.687, 9.585, 18.53], [6.04, 3.005, 19.586], [9.46, 3.908, 23.253], [2.462, 10.629, 21.867], [9.381, 7.896, 19.498], [5.958, 3.905, 23.252], [9.605, 8.882, 14.776], [0.711, 7.862, 23.626], [9.464, 9.157, 23.254], [4.258, 0.618, 18.141], [2.461, 2.656, 21.667], [2.874, 9.879, 18.951], [4.21, 1.242, 22.152], [4.208, 6.491, 22.146], [7.696, 10.582, 18.408], [5.964, 7.903, 21.663], [3.833, 3.646, 15.911], [7.706, 2.61, 23.624], [0.892, 10.708, 18.401], [7.572, 7.479, 16.034], [2.499, 3.141, 19.586], [7.712, 7.86, 23.619], [0.71, 6.496, 22.15], [6.006, 7.889, 19.586], [0.707, 5.056, 23.679], [0.834, 1.594, 20.045], [6.268, 4.692, 18.14], [7.043, 10.03, 16.407], [4.209, 5.051, 23.674], [0.829, 5.668, 17.889], [9.333, 6.167, 18.341], [9.467, 2.659, 21.669], [2.461, 9.155, 23.252], [2.486, 1.899, 17.847], [0.633, 4.032, 19.343], [4.179, 7.104, 20.016], [6.032, 1.64, 18.044], [7.709, 5.052, 23.675], [7.698, 1.428, 20.012], [9.463, 10.629, 21.866], [7.843, 3.965, 20.044], [4.304, 4.032, 19.646], [5.96, 5.376, 21.86], [2.371, 8.05, 19.568], [1.078, 9.791, 16.75], [4.212, 7.858, 23.619], [2.459, 7.906, 21.666], [9.471, 7.908, 21.666], [9.528, 1.088, 18.22], [7.709, 6.491, 22.148], [0.519, 9.169, 19.611], [2.457, 5.379, 21.864], [7.71, 1.241, 22.153], [4.213, 10.299, 23.677], [7.709, 10.301, 23.678], [0.713, 10.305, 23.682], [4.603, 5.236, 17.22], [7.528, 6.599, 19.891], [7.948, 5.096, 18.676], [5.336, 7.25, 17.546], [4.225, 10.058, 12.513], [7.736, 9.149, 19.878], [2.228, 3.167, 16.476], [2.672, 4.582, 17.871], [2.312, 7.246, 17.703], [1.802, 1.952, 15.188], [9.22, 8.124, 16.247], [2.536, 8.442, 14.874], [5.743, 5.118, 15.438], [5.754, 8.787, 16.401], [4.311, 4.599, 14.495], [9.458, 3.649, 16.173], [9.51, 2.126, 15.262], [0.362, 1.757, 14.117], [5.234, 7.976, 14.808], [9.639, 8.394, 12.149], [3.454, 6.068, 14.999], [1.586, 8.215, 16.267], [0.425, 3.052, 13.037], [8.701, 4.879, 15.282]]}, "run_times": ["melt and quench of 2 cells with the learned potential PET-MAD, 64 runs (167 atoms): 2,477 to 5,431 s each on 4 vCPUs (AMD EPYC, Intel Xeon).", "r²SCAN relaxation, 128 runs (167 atoms): 90 to 1,024 s each on 16 vCPUs (AMD EPYC, Intel Xeon).", "HSE06 single point, 4 runs (167 atoms): 403 to 511 s each on 16 vCPUs (AMD EPYC)."]}